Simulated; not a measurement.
{"formula": "LiCa3SbO6", "space_group": "R-3c", "property": "relaxed structure and formation energy", "method": {"name": "r²SCAN", "program": "dft", "known_error": "On oxides and halides in our tests, it missed measured formation enthalpies by 0.07 eV per atom and volumes by 1% on average. Its competing phases and elements may have used one too. Put on one zero, their energies agreed within 0.13 meV per atom in nine of ten, but about one magnetic run in fifty ended in another state."}, "notes": ["A learned potential took the relaxation's first steps, and DFT finished it. No distortion of lower symmetry was looked for, except any that an order of spins or orbitals brings, so the crystal may be unstable against one.", "The values with spin–orbit coupling rest on a further run, with no atom moved. All the others leave it out.", "The hull is built from a list of measured and predicted phases of these elements, in the same method. Most of those were relaxed by a learned potential and then loosely by DFT, which in a few left the potential's cell as it was.", "The formation energy is relative to bcc Li, fcc Ca, rhombohedral Sb and O₂ molecules.", "Our list of phases has no other structure of this formula, so none was compared.", "The gap in r²SCAN is typically 20 to 30% too narrow, by our tests."], "values": {"formation_energy_eV_per_atom": -2.66, "energy_above_hull_meV_per_atom": 0, "cohesive_energy_eV_per_atom": 5.15, "band_gap_eV": 4.46, "gap_is_direct": false, "least_direct_gap_eV": 4.79, "density_g_per_cm3": 4.16, "volume_Å3_per_atom": 12.52, "magnetic_order": "none", "formation_energy_with_spin_orbit_eV_per_atom": -2.656, "band_gap_with_spin_orbit_eV": 4.47, "least_direct_gap_with_spin_orbit_eV": 4.79, "dimensions_of_bonding": 3, "is_polar": false, "nearest_neighbours_Å": {"Sb–O": 1.98, "Li–O": 2.25, "Ca–O": 2.29}, "neighbours": {"Li": "6 O at 2.25 Å [distorted LiO₆ trigonal prism]", "Ca": "8 O (6 at 2.29 to 2.53 and 2 at 2.89 Å)", "Sb": "6 O at 1.98 Å [SbO₆ octahedron]", "O": "1 Sb at 1.98 Å, 1 Li at 2.25 Å and 4 Ca (3 at 2.29 to 2.53 and 1 at 2.89 Å)"}, "shortest_distances_of_other_pairs_Å": {"Li–Sb": 2.71, "Ca–Sb": 3.2, "Li–Ca": 3.25, "Ca–Ca": 3.56}, "lowest_mixture_of_other_formulas": [{"formula": "CaO", "space_group": "Fm-3m", "share_of_atoms": 0.424, "formation_energy_eV_per_atom": -3.219, "structure_is_from": "the Materials Project"}, {"formula": "Ca2Sb2O7", "space_group": "Imma", "share_of_atoms": 0.333, "formation_energy_eV_per_atom": -2.36, "structure_is_from": "the Materials Project"}, {"formula": "Li3SbO4", "space_group": "P2/c", "share_of_atoms": 0.242, "formation_energy_eV_per_atom": -2.022, "structure_is_from": "the Materials Project"}], "energy_above_that_mixture_meV_per_atom": -18}, "structure": {"cell": {"a": 9.387, "c": 10.824}, "sites": [["Li", "6a", 0, 0, 0.25], ["Ca", "18e", 0.3458, 0, 0.25], ["Sb", "6b", 0, 0, 0], ["O", "36f", 0.0332, 0.1864, 0.3945]], "relaxed_in": "r²SCAN", "before_relaxation": {"source": "a calculated one from the Materials Cloud three-dimensional crystals database, as copied in the data set Massive Atomic Diversity", "space_group": "R-3c", "cell": {"a": 9.367, "c": 10.812}, "sites": [["Li", "6a", 0, 0, 0.25], ["Ca", "18e", 0.3452, 0, 0.25], ["Sb", "6b", 0, 0, 0], ["O", "36f", 0.0345, 0.1884, 0.3939]]}}, "notes_on_the_results": {"notes": ["Through its 6 O, Li shares faces with 2 Sb, edges with 9 Ca, and corners with 6 Ca. Through its 8 O, Ca shares faces with 4 Ca and 2 Sb, edges with 3 Li and 4 Ca, and corners with 2 Li, 4 Ca and 2 Sb. Through its 6 O, Sb shares faces with 2 Li and 6 Ca, and corners with 6 Ca.", "The relaxed crystal is itself among the listed phases, one built by analogy with a form of LiSr₃SbO₆.", "No moments survive from a start with parallel spins.", "The band gap is indirect, from the zone-boundary point k = (0.5, 0.5, 0) to Γ. The least direct gap lies at Γ. Here k is in the reciprocal axes of the conventional cell."]}, "run_times": {"relaxation_and_ground_state": ["The learned potential PET-MAD, first guess at the structure, which DFT may not use (22 atoms): 17 s on 4 vCPUs (AMD EPYC).", "r²SCAN single point, 3 runs (22 atoms): from 5 s (3×3×3 k-mesh) to 21 s (54 k-points, spin-polarised) on 4 vCPUs (AMD EPYC), summing to 41 s.", "r²SCAN relaxation (22 atoms, 54 k-points, 6 steps): 10 s on 16 vCPUs (AMD EPYC).", "r²SCAN single point with band energies (22 atoms, 54 k-points, bands at 42 k-points): 8 s on 16 vCPUs (AMD EPYC).", "r²SCAN single point with band energies, 2 runs (22 atoms, 54 k-points): 9 s (bands at 6 k-points) and 12 s (bands at 24 k-points) on 4 vCPUs (AMD EPYC).", "r²SCAN+SOC single point with band energies (22 atoms, 3×3×3 k-mesh, bands at 10 k-points): 14 s on 16 vCPUs (AMD EPYC).", "Together these used 14 vCPU-minutes."]}}